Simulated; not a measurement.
{"formula": "Sr2ZnReO6", "space_group": "I4/m", "property": "dielectric response", "method": {"name": "PBEsol+U (U = 2.5 eV on Re) perturbation theory, at 0 K", "program": "dft", "known_error": "In our tests of PBEsol on magnetic insulators, nearly all with a U, the electronic permittivity was typically 17% above the measured one (17 crystals, whose mean errors ran from 5 to 40%), and the static one typically 15% off, mostly too high, and at worst by about 43% (19, many measured at room temperature), but no tested crystal had a moment on a 4d or 5d metal."}, "notes": ["HSE06, or a U, can also open a gap in a crystal that is really a metal, and an insulator's response then doesn't apply to it.", "The remaining notes are on the crystal's structure and ground state.", "Without a U, r²SCAN can turn an insulating oxide or halide with moments into a metal.", "The magnetic orders were compared without spin–orbit coupling, which is strong on Re, and can change which is lowest.", "r²SCAN can give a metal moments that are too large, or that the real one lacks, and can choose the wrong order."], "caution": "Some of these results are doubtful; see the notes after them.", "values": {"static_permittivity": null, "electronic_permittivity": null, "ionic_permittivity": null, "refractive_index": null, "principal_refractive_indices": null, "birefringence": null, "reflectance_below_the_gap": null, "electronic_polarisability_Å3_per_formula_unit": null, "static_permittivity_tensor": null, "electronic_permittivity_tensor": null, "born_charges_e": null, "infrared_active_frequencies_cm-1": null, "permittivity_that_each_adds": null, "other_optical_frequencies_cm-1": null, "highest_polar_longitudinal_frequency_cm-1": null}, "structure": {"cell": {"a": 5.538, "c": 8.071}, "sites": [["Sr", "4d", 0, 0.5, 0.25], ["Zn", "2a", 0, 0, 0], ["Re", "2b", 0, 0, 0.5], ["O", "4e", 0, 0, 0.2596], ["O", "8h", 0.219, 0.3023, 0]], "relaxed_in": "r²SCAN", "starting_structure": "a measured one from the Crystallography Open Database"}, "ground_state": {"method": "r²SCAN", "program": "dft", "energy_above_hull_meV_per_atom": 19, "magnetic_order": "ferromagnetic"}, "notes_on_the_results": {"notes": ["No permittivity is given. In r²SCAN the gap is under 0.3 eV, so the crystal was relaxed again in PBEsol+U, with a U of 2.5 eV on Re. These results are for that crystal, and the structure that is given is the one from which it began. The new cell is 1.2% smaller. In PBEsol+U the crystal has no gap, so it screens a steady field completely.", "The crystal has no gap in r²SCAN, and a separate run found one of 0.80 eV in HSE06. That gap is without spin–orbit coupling, which could narrow or close it.", "The remaining notes are on the crystal's structure and ground state.", "A distortion to a lower symmetry strains the crystal by up to 0.4% and shifts atoms by up to 0.01 Å, which is averaged out in the structure that is given."]}, "run_times": {"this_property": ["PBEsol+U single point, 4 runs (10 atoms, spin-polarised): from 7 s (48 k-points, light settings) to 41 s (4×4×4 k-mesh) on 4 vCPUs, summing to 70 s.", "PBEsol+U search for the lowest filling of the orbitals, 2 runs (10 atoms, 3×3×3 k-mesh, spin-polarised, light settings): 9 to 78 s each on 4 vCPUs.", "PBEsol+U relaxation, 3 runs (10 atoms, spin-polarised): from 16 s (9×9×9 k-mesh, 2 steps) to 22 s (150 k-points, 11 steps) on 16 vCPUs (AMD EPYC), summing to 58 s.", "PBEsol+U single point with band energies, 4 runs (10 atoms, 9×9×9 k-mesh, spin-polarised): from 12 s (bands at 24 k-points) to 19 s (bands at 479 k-points) on 16 vCPUs (AMD EPYC), summing to 58 s.", "Together these used 41 vCPU-minutes."]}}